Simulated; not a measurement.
{"formula": "Ti4GaSnN2", "space_group": "P-6m2", "property": "relaxed structure and formation energy", "method": {"name": "r²SCAN", "program": "dft", "known_error": "On compounds other than oxides and halides in our tests, it missed measured formation enthalpies by 0.06 eV per atom and volumes by 1.6% on average. Its competing phases and elements may have used any of our builds. Put on one zero, their energies agreed within 0.13 meV per atom in nine of ten, but about one magnetic run in fifty ended in another state."}, "notes": ["A learned potential took the relaxation's first steps, and DFT finished it. No distortion of lower symmetry was looked for, except any that an order of spins or orbitals brings, so the crystal may be unstable against one.", "The values with spin–orbit coupling rest on a further run, with no atom moved. All the others leave it out.", "The hull is built from a list of measured and predicted phases of these elements, in the same method. Most of those were relaxed by a learned potential and then loosely by DFT, which in a few left the potential's cell as it was.", "In our tests the cohesive energies of 22 transition metals missed by 0.4 eV per atom on average, and a compound carries its elements' errors in proportion.", "The states at the Fermi level are averaged over about 0.1 eV.", "A label such as Ti1 counts that element's sites, in the structure's order.", "Our list of phases has no other structure of this formula, so none was compared."], "values": {"formation_energy_eV_per_atom": -1.23, "energy_above_hull_meV_per_atom": 24, "cohesive_energy_eV_per_atom": 5.53, "band_gap_eV": 0.0, "states_at_fermi_level_per_eV_per_atom": 0.49, "unenhanced_sommerfeld_coefficient_mJ_per_K2_per_mol_of_atoms": 1.15, "density_g_per_cm3": 6.23, "volume_Å3_per_atom": 13.58, "magnetic_order": "none", "formation_energy_with_spin_orbit_eV_per_atom": -1.23, "band_gap_with_spin_orbit_eV": 0.0, "states_at_fermi_level_with_spin_orbit_per_eV_per_atom": 0.49, "dimensions_of_bonding": 3, "is_polar": false, "nearest_neighbours_Å": {"Ti–N": 2.09, "Ti–Ga": 2.78, "Ti–Sn": 2.92}, "neighbours": {"Ti1": "3 N at 2.11 Å, 9 Ti (3 at 2.88 and 6 at 3.05 Å) and 3 Sn at 2.92 Å", "Ti2": "3 N at 2.09 Å, 3 Ga at 2.78 Å and 9 Ti (3 at 2.88 and 6 at 3.05 Å)", "Ga": "6 Ti at 2.78 Å and 6 Ga at 3.05 Å [anticuboctahedron]", "Sn": "6 Ti at 2.92 Å and 6 Sn at 3.05 Å [anticuboctahedron]", "N": "6 Ti (3 at 2.09 and 3 at 2.11 Å) [NTi₆ octahedron, angles 87 to 94°]"}, "lowest_mixture_of_other_formulas": [{"formula": "GaTi4N3", "space_group": "P6_3/mmc", "share_of_atoms": 0.625, "formation_energy_eV_per_atom": -1.653, "structure_is_by_analogy": true}, {"formula": "Ti5GaSn3", "space_group": "P6_3/mcm", "share_of_atoms": 0.281, "formation_energy_eV_per_atom": -0.492, "structure_is_by_analogy": true}, {"formula": "Ti2GaN", "space_group": "P6_3/mmc", "share_of_atoms": 0.062, "formation_energy_eV_per_atom": -1.325, "structure_is_from": "the Materials Project"}, {"formula": "Sn", "share_of_atoms": 0.031}], "energy_above_that_mixture_meV_per_atom": 24}, "structure": {"cell": {"a": 3.047, "c": 13.513}, "sites": [["Ti", "2g", 0, 0, 0.3279], ["Ti", "2h", "1/3", "2/3", 0.159], ["Ga", "1a", 0, 0, 0], ["Sn", "1d", "1/3", "2/3", 0.5], ["N", "2i", "2/3", "1/3", 0.2421]], "relaxed_in": "r²SCAN", "before_relaxation": {"source": "a calculated one from the Open Quantum Materials Database", "space_group": "P-6m2", "cell": {"a": 3.058, "c": 13.53}, "sites": [["Ti", "2g", 0, 0, 0.3281], ["Ti", "2h", "1/3", "2/3", 0.1594], ["Ga", "1a", 0, 0, 0], ["Sn", "1d", "1/3", "2/3", 0.5], ["N", "2i", "2/3", "1/3", 0.2427]]}}, "notes_on_the_results": {"notes": ["Through its 3 N, each Ti shares edges with 3 Ti, and corners with 9 Ti (Ti–N–Ti 93 to 179°). That count leaves out Ga and Sn.", "The formation energy is relative to ω-Ti (lower in r²SCAN than its usual form), α-Ga, grey Sn and N₂ molecules.", "No lower state came from starting with parallel or opposed spins."]}, "run_times": {"relaxation_and_ground_state": ["The learned potential PET-MAD, first guess at the structure, which DFT may not use (8 atoms): 9 s on 4 vCPUs (AMD EPYC).", "r²SCAN single point, 9 runs (8 atoms): from 10 s (432 k-points, light settings) to 18 s (432 k-points, spin-polarised, light settings) on 4 vCPUs (AMD EPYC), summing to 2.3 min.", "r²SCAN single point, 2 runs (16 atoms, 216 k-points, spin-polarised, light settings): 13 to 14 s each on 16 vCPUs (AMD EPYC).", "r²SCAN relaxation (8 atoms, 432 k-points, 6 steps): 17 s on 4 vCPUs (AMD EPYC).", "r²SCAN relaxation (8 atoms, 1,024 k-points, 4 steps): 13 s on 16 vCPUs (AMD EPYC).", "r²SCAN single point with band energies (8 atoms, 507 k-points, bands at 174 k-points): 27 s on 4 vCPUs (AMD EPYC).", "r²SCAN single point with density of states (8 atoms, 300 k-points, 2,400-point k-mesh for the density of states): 21 s on 4 vCPUs (AMD EPYC).", "r²SCAN+SOC single point with density of states (8 atoms, 300 k-points, 2,400-point k-mesh for the density of states): 16 s on 16 vCPUs (AMD EPYC).", "Together these used 29 vCPU-minutes."]}}